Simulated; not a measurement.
{"formula": "BaCaCr2O8", "space_group": "P-3m1", "property": "surface energy and band edges", "of": {"face": "(1 0 -1 0)", "termination": "O (out of CrO2), with CrO (out of CrO2) at 1.56 Å and 2 O at 2.33 Å beneath it as cut"}, "method": {"name": "r²SCAN on a slab, with HSE06 for the band edges that are marked so", "program": "dft", "known_error": "In our tests on ten faces, ionisation energies were on average 0.4 eV off in HSE06 and 0.8 in r²SCAN, and up to 1.1 and 1.7 too low (MgO), and seven faces' affinities 0.3 and 0.4 eV off on average, and up to 0.9 and 1.2; the surface energy is untested."}, "notes": ["The band edges are the crystal's own, and leave out the face's states in the gap.", "The cut isn't flat, but goes round some atoms.", "The cut breaks 9.3 Ba–O (2.79 to 3.23 Å) and 4.7 Ca–O (2.32 Å) bonds per nm², for the two new faces together.", "The slab is bare and stoichiometric. A learned potential (PET-OMat) chose its cut and starting positions, from which r²SCAN relaxed it, with its middle held. A reconstruction may have been missed.", "The remaining notes are on the crystal's structure and ground state.", "In a chromate or an alkali metal's vanadate, the gap in r²SCAN can be too wide, as four were by 15 to 23% in our tests."], "caution": "Some of these results are doubtful; see the notes after them.", "values": {"surface_energy_J_per_m2": 0.52, "ionisation_energy_eV": 8.74, "electron_affinity_eV": 5.69, "ionisation_energy_hse06_eV": 9.48, "electron_affinity_hse06_eV": 5.29, "gap_at_face_eV": 2.28, "filled_surface_states_above_valence_top_eV": 0.76, "tensile_surface_stress_averaged_over_directions_N_per_m": -0.4, "outer_atoms_move_out_from_slab_middle_A": {"O": -0.18}}, "structure": {"cell": {"a": 5.599, "c": 7.658}, "sites": [["Ba", "1a", 0, 0, 0], ["Ca", "1b", 0, 0, 0.5], ["Cr", "2d", "1/3", "2/3", 0.2224], ["O", "2d", "1/3", "2/3", 0.0106], ["O", "6i", 0.1728, 0.8272, 0.291]], "relaxed_in": "r²SCAN", "starting_structure": "a calculated one from the Alexandria database", "slab": {"atoms": 60, "thickness_A": 24.2, "surface_cell": {"a": 5.6, "b": 7.66, "gamma": 90.0}}}, "ground_state": {"method": "r²SCAN", "program": "dft", "energy_above_hull_meV_per_atom": 41, "magnetic_order": "none"}, "notes_on_the_results": {"notes": ["The surface stress isn't converged with thickness: a thinner slab gives 0.4 N/m."]}, "run_times": {"this_property": ["The learned potential PET-OMat, first guess at the structure, which DFT may not use (12 atoms): 7 s on 4 vCPUs (AMD EPYC).", "The learned potential PET-OMat, screening and relaxations of candidate slabs, 4 runs (at most 128 atoms): from 85 s (1 face) to 21 min (12 faces) on 16 vCPUs (AMD EPYC), summing to 30 min.", "r²SCAN relaxation in a fixed cell, 6 runs (cell with vacuum): from 19 s (36 atoms, 9 k-points, 6 steps) to 74 s (72 atoms, 6 k-points, 8 steps) on 16 vCPUs (Intel Xeon), summing to 4.1 min.", "r²SCAN single point, 7 runs (cell with vacuum): from 17 s (48 atoms, 6 k-points) to 63 s (72 atoms, 8 k-points) on 16 vCPUs (Intel Xeon), summing to 3.8 min.", "r²SCAN single point, 5 runs: from 14 s (12 atoms, 64 k-points) to 70 s (48 atoms, 3 k-points, cell with vacuum) on 4 vCPUs (Intel Xeon), summing to 2.8 min.", "r²SCAN single point with band energies, 3 runs (cell with vacuum): from 52 s (60 atoms, 12 k-points, bands at 22 k-points) to 84 s (72 atoms, 12 k-points, bands at 18 k-points) on 16 vCPUs (Intel Xeon), summing to 3.6 min.", "r²SCAN single point with band energies (12 atoms, 36 k-points, bands at 1 k-point): 8 s on 4 vCPUs (Intel Xeon).", "HSE06 single point with band energies (12 atoms, 36 k-points, bands at 1 k-point): 7 s on 16 vCPUs (Intel Xeon).", "HSE06 single point, 3 runs (cell with vacuum): from 47 s (36 atoms, 6 k-points) to 1.9 min (48 atoms, 6 k-points) on 16 vCPUs (Intel Xeon), summing to 3.5 min.", "Together these used 12 vCPU-hours.", "These runs were for 3 cuts of its faces together."]}}